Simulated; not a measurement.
{"fragment": "Cu(P(CH3)3)", "formula": "CuPC3H9", "face": "Cu(111)", "about": "Part of a network of reactions for the thermal atomic layer deposition of Cu on itself. The slab was cut from the crystal at rev-vdW-DF2's lattice (a = 3.608 Å), and is 6.2 Å thick, with its lowest 50% of atoms held. In rev-vdW-DF2's tests of this slab with Cl, CO and an adatom, a finer k-mesh than the energies' moved an energy of adsorption by up to 0.02 eV (1.4%), a wider cell (where the site was the same) by 0.03 eV (2.2%), and more held layers by 0.04 eV (3.0%), where the percentages are of those energies' mean size.", "method": "Plane-wave PAW DFT. rev-vdW-DF2 made the structures and vibrations, from starts that learned potentials proposed, and r²SCAN+rVV10, optB88-vdW and RPBE are single points on those structures. optB88-vdW is close kin to rev-vdW-DF2, so their agreement shows little, and RPBE has no dispersion, so it binds large fragments too weakly. A star marks what is adsorbed. Each fragment is alone in its cell on a clean face, where a film that grows is crowded and rough. Energies are electronic, with no zero-point energy unless they say so. The slab is Cu64, with its lowest 32 atoms held, in a cell of 0.90 nm² by 25 Å, with a dipole correction. Its k-mesh is 2×2 shifted for structures and 4×4 shifted for energies, which are extrapolated from a Gaussian smearing of 0.2 eV. Each energy had a search for lower electronic states. rev-vdW-DF2's also tested for a magnet, and the other methods have spin only where it found one. Free molecules and solids were relaxed in rev-vdW-DF2 too, in cells and meshes of their own, and each method has one cutoff for them and the slab. Atoms count as bonded within 1.22 times the sum of their covalent radii plus 0.1 Å, and hollows of different stacking aren't told apart. Wavenumbers are with the slab held still, so by the reduced mass the stretch of a bond to one of its atoms is too low, by up to about half where that atom is much the lighter.", "search": "The learned potential PET-MAD relaxed 112 starts, which were made by docking it at random sites. It then tried 96 changes to the lowest. Another learned potential relaxed 144 more starts. DFT relaxed 5 of the proposed structures.", "known_errors": ["Against 9 binding energies of H, O and small molecules on Ru, Rh and Ir, derived from measurements, the mean absolute error was 0.33 eV (29% of the mean size) in rev-vdW-DF2, 0.49 (43%) in r²SCAN+rVV10, 0.33 (29%) in optB88-vdW and 0.29 (25%) in RPBE. In rev-vdW-DF2, all of them were too strong. RPBE's error is mostly that of NH₃ and two alkanes, which it binds too weakly or not at all. In rev-vdW-DF2, 7 differences between them of over 0.2 eV (0.61 on average) were 25% off, and 100% had the right sign. So rev-vdW-DF2 missed our pass mark (0.2 eV and 25%, with differences under 50% off and 85% right in sign). Trends between faces are barely tested. No measured case had a halogen, a precursor or a large ligand, or was on Mo or a compound.", "In all 26 whole reactions that were checked against tabulated enthalpies (of metal halides, carbonyls and RuO₄), all four methods put the way from the gaseous precursor to the film too far uphill, by a mean 1.6 to 1.9 eV a molecule (47% to 57% of the mean size). Their spread doesn't show this error, and how it's shared among the steps is unknown.", "A random 75 early fragments were searched again, about three times as hard and from another seed. In rev-vdW-DF2 that found a state over 0.1 eV lower (3% of a mean formation energy) in 6 of them, by at most 0.8 eV. The larger ones among them had had about 50 to 65 starts on PET-MAD, where later ones have 112."], "first_starts_that_became_something_else_on_PET-MAD": {"Cu* + P(CH3)3*": 2}, "formation_energy_eV": {"reaction": "Cu(solid) + 3 CH4(g) + PH3(g) → Cu(P(CH3)3)* + 3 H2(g)", "rev-vdW-DF2": 0.52, "r²SCAN+rVV10": 0.55, "optB88-vdW": 0.43, "RPBE": 1.39, "range": "0.96 eV, 133% of their mean size (0.12 eV without RPBE)", "signs": "agree"}, "in_rev-vdW-DF2": {"bonded": "Cu to 3 Cu", "bonds_to_the_slab_Å": {"Cu1–Cu(s)": [2.4, 2.42, 2.44]}, "own_bonds_Å": {"Cu1–P6": 2.2, "C2–P6": 1.83, "P6–C7": 1.83, "P6–C11": 1.83}, "bader_charge_e": 0.31, "bader_charges_e": {"Cu1": 0.08, "C2": -0.54, "P6": 1.57, "C7": -0.52, "C11": -0.54}, "work_function_eV": {"clean": 5.02, "with_it": 3.31}, "d_band_centre_of_the_bonded_atoms_when_clean_eV": -2.44, "largest_move_of_a_slab_atom_Å": 0.04, "wavenumbers_cm-1": "11 34 51 67 72 108 142 153 187 209 211 225 240 243 340 646 713 715 771 822 827 933 934 941 1267 1270 1290 1392 1400 1404 1408 1414 1424 2928 2931 2942 3006 3009 3023 3028 3030 3040", "structure_Å": "Cu1 0.00 0.00 1.89; C2 0.21 -2.68 3.90; H3 -0.15 -3.20 4.80; H4 1.30 -2.58 3.93; H5 -0.05 -3.27 3.01; P6 -0.56 -1.02 3.75; C7 -0.19 -0.24 5.37; H8 -0.53 -0.87 6.21; H9 0.89 -0.07 5.46; H10 -0.70 0.73 5.43; C11 -2.35 -1.38 3.85; H12 -2.64 -1.96 2.96; H13 -2.91 -0.44 3.83; H14 -2.59 -1.95 4.76; Cu(s) -0.04 -1.47 -0.03; Cu(s) -1.33 0.78 0.00; Cu(s) 1.25 0.78 -0.01"}, "run_times": ["a search for a fragment's poses with the learned potential PET-MAD (78 atoms): 394 s on 16 vCPUs (AMD EPYC).", "relaxations with a learned potential, and not DFT (78 atoms): 15 s on one shared H100.", "rev-vdW-DF2 relaxation of a slab, 6 runs (64 to 78 atoms): 33 to 649 s each on 16 vCPUs (AMD EPYC, Intel Xeon).", "rev-vdW-DF2 single point on a slab, with a search for lower electronic states, 3 runs (64 to 78 atoms): 22 to 471 s each on 16 vCPUs (AMD EPYC).", "r²SCAN+rVV10 single point on a slab, with a search for lower electronic states, 2 runs (64 to 78 atoms): 210 to 422 s each on 16 vCPUs (AMD EPYC).", "optB88-vdW single point on a slab, with a search for lower electronic states, 2 runs (64 to 78 atoms): 73 to 78 s each on 16 vCPUs (AMD EPYC, Intel Xeon).", "RPBE single point on a slab, with a search for lower electronic states, 2 runs (64 to 78 atoms): 50 to 69 s each on 16 vCPUs (AMD EPYC, Intel Xeon).", "rev-vdW-DF2 force constants of an adsorbate by finite differences in the DFT code, 3 runs (78 atoms): 513 to 785 s each on 16 vCPUs (AMD EPYC, Intel Xeon)."]}